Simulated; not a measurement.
{"formula": "Ag2Au3Zn7", "space_group": "P2/m", "property": "optical response and colour of a metal", "method": {"name": "r²SCAN", "program": "dft", "known_error": "In our tests on 21 metals, its reflectance near 633 nm missed the measured one by 4 percentage points in the median, but by 19 to 28 in copper, TiN and AuAl₂, and in an earlier test by 38 in VN."}, "notes": ["The spectrum is that of independent particles, without local fields or spin–orbit coupling. The free electrons' damping isn't calculated, but taken as 0.1 eV. The transitions between bands are smeared by 0.1 eV, and their lifetimes, which would smooth peaks and dips, are left out.", "A reflectance is a flat surface's at normal incidence, and the colour is that of its mirror reflection in daylight. They and ε are means over polarisations. The film is free-standing and has that mean ε, and the sunlight is AM1.5G. The sphere is far smaller than the wavelength, and a value for a range is a mean over photon energy.", "r²SCAN puts the filled d bands of Au too high, so any transitions from them begin too low, in a true metal by some tenths of an eV.", "The lowest plasmon is taken as the first energy at which ε₁ rises through zero with an ε₂ under 2, or under 5 if that zero is sharp. The strongest peak of energy loss can lie far higher. Over 8 eV ε₁ often grazes zero, so the plasmon can be many eV wide, and another zero could have counted. Its energy hasn't been tested against measurement."], "values": {"unscreened_plasma_energy_of_free_electrons_eV": 7.16, "least_unscreened_plasma_energy_over_polarisations_eV": 5.46, "polarisation_of_plasmon_and_onset": "in the direction in which the crystal conducts best", "lowest_plasmon_eV": 10.56, "interband_onset_eV": null, "reflectance_percent": {"450 nm": 70, "550 nm": 71, "633 nm": 71, "650 nm": 71}, "permittivity_at_633_nm": {"ε1": -16, "ε2": 26}, "interband_ε2": {"0.5 eV": 53, "0.75 eV": 21, "1 eV": 20, "1.25 eV": 23, "1.5 eV": 25, "2 eV": 24, "3 eV": 10, "5 eV": 3.8}, "plasmonic_quality_−ε1/ε2_at_633_nm": 0.6, "colour_CIELAB": {"L*": 87, "a*": 0, "b*": 1, "C*": 1}, "sunlight_absorbed_by_an_opaque_piece_percent": 26, "daylight_through_a_10_nm_film_percent": 18, "width_of_hyperbolic_range_eV": 0.0, "absorption_of_a_small_sphere_in_water_um2_per_um3": {"400 to 700 nm": 13, "700 to 1350 nm": 3.5}, "mean_interband_ε2_from_800_to_2500_nm": 25}, "structure": {"cell": {"a": 4.335, "b": 2.791, "c": 16.135, "beta": 97.32}, "sites": [["Ag", "2m", 0.1498, 0, 0.2914], ["Au", "1a", 0, 0, 0], ["Au", "2n", 0.3006, 0.5, 0.6057], ["Zn", "1e", 0.5, 0.5, 0], ["Zn", "2m", 0.2279, 0, 0.4534], ["Zn", "2m", 0.3995, 0, 0.8124], ["Zn", "2n", 0.0805, 0.5, 0.1459]], "relaxed_in": "r²SCAN", "starting_structure": "a calculated one from the Alexandria database"}, "ground_state": {"method": "r²SCAN", "program": "dft", "energy_above_hull_meV_per_atom": 90, "magnetic_order": "none"}, "notes_on_the_results": {"notes": ["The free electrons' plasma energy is 7.16 eV (8.8 along a, 6.8 along b and 5.5 perpendicular to the ab plane). The plasmon is given for light polarised in the direction in which the crystal conducts best. That polarisation's ε₁ first rises through zero at 7.88 eV, but with an ε₂ of 2.4 that is too damped to count as a plasmon. With such a loss a zero counts only if its width is under a fifth of its energy, and this one's width is 7.68 eV. The lowest zero that is sharp, or has little loss, is the plasmon at 10.56 eV.", "Up to 8 eV, the mean ε₂ of the transitions between bands has a local peak of 29 at 1.8 eV. For light polarised in the direction in which the crystal conducts best, the ε₂ of the transitions between bands is already over 1 at 0.3 eV, the lowest energy that is looked at, so no onset is given. A clear window, in which it stays under 1 just above the plasmon, is looked for only where the plasmon lies under 5 eV.", "At 633 nm, depending on the polarisation, the reflectance runs from 67 to 74%, a contrast of 7 points.", "The absorption of a small sphere of it in water has no strong, clear peak between 0.5 and 5 eV, but rises to 141 μm² per μm³ by 5 eV. The sphere's plasmon needs ε₁ near −3.5 and a small ε₂.", "From 7.88 eV to 8 eV, the highest that is looked at, ε₁ is negative for one polarisation and positive for another. But to count as hyperbolic it has to be larger in size than ε₂ in both, and no such range is 0.05 eV wide. Within that stretch it comes nearest at 7.99 eV, where ε is −0.34 + 2.4i along b and 0.04 + 2.5i at 3° from a."]}, "run_times": {"this_property": ["r²SCAN single point with independent-particle optics (12 atoms, 320 k-points, 80-point k-mesh for the optics, 152 bands, k·p interpolation between the k-points): 97 s on 16 vCPUs (Intel Xeon)."]}}